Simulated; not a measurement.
{"defect": "a vacancy of Si", "place": "5.9 Å into the 4H-SiC from interface 1, the Si face, (0001), of 4H-SiC under Al₂O₃", "stack": "Al₂O₃ on 4H-SiC(0001)", "series": ["the Si vacancy in a stack of Al₂O₃ on 4H-SiC(0001), by its depth at interface 1, the Si face, (0001), of 4H-SiC under Al₂O₃"], "model": "The clean cell has 285 atoms and is 11.1 × 11.1 Å in the plane. It repeats 12 Å of 4H-SiC and 12 Å of amorphous Al₂O₃, with no vacuum. The cell is a periodic stack of 12 Å of 4H-SiC(0001), at its own r²SCAN lattice in the plane, and 12 Å of amorphous Al₂O₃, of about 3.1 g/cm³. The channel's two faces have 13 Si–O, 7 C–Al, 6 C–O, 2 C–H and 2 Si–H bonds. The film has just enough oxygen to close every shell. The learned potentials NEP89 and PET-MAD melted the film and cooled it over about 90 ps, with restraints that kept the faces' chosen bonds, the layers and a small dipole, and kept it from crystallising. It was chosen from several such quenches for a clean gap and a weak field in the channel, in r²SCAN. r²SCAN made and undid 12 defects in it, to let it settle, and relaxed its atoms and its period. A real interface has many local structures, and this is only one model. The disorder of so small a cell leaves a built-in field of about 0.9 V/nm in the film, in HSE06, which shifts its levels with depth.", "method": "Plane-wave PAW DFT in our DFT code, with waves that fade out about a cutoff of 510 eV and end at 561, the one k-point (¼, ¼, ¼) and 0.01 eV of Gaussian smearing. The meta-GGA r²SCAN and the screened hybrid HSE06 each relaxed all the atoms, at a fixed lattice. The learned potential PET-MAD, which knows no charge, relaxed 78 starts near this site and proposed 18 forms. Rough neutral single points, and then the relaxed states' orbitals, suggested which charges could be stable with the Fermi level between about -0.2 and 3.4 eV on HSE06's scale below. No charge past ±4 was tried, nor past ±2 in a cell that differs from the clean one only by an O atom or an added H. r²SCAN relaxed the likeliest forms, and some that were built by rule, with the charge +4, +2, +1, 0, −1, −2, −3 or −4. In each charge that it held, it also relaxed any new form among the lowest two that another learned potential found from those forms and 32 or more distortions. That search had two rounds, whose starts and forms are counted together, repeats included. The second had more and other distortions, and handed up to twice as many forms to r²SCAN. HSE06 relaxed the lowest of them and further starts, with the charge +2, +1, 0, −1, −2, −3 or −4. Each charge's lowest state was then solved again, in every functional, with a free spin and a search for lower electronic states. A charge counts only if it stays at the defect. Its periodic images are removed by this study's own solution of Komsa and Pasquarello's model, with a Gaussian charge and a fitted dipole between layers of calculated permittivity, lined up at the far atoms. As a check, HSE06 relaxed each state again in a cell of twice the area, without that search. A layer's band edges are calculated apart, in the same functional on a k-mesh, and lined up by the potential at its inner atoms. They are the bulk material's, and lack a thin layer's confinement, though a monolayer's are those of the lone sheet. A crystal's have r²SCAN's shift from spin–orbit coupling, which nothing else has, and a glass's lie in the tails of its bands. No energy has vibrations or temperature.", "known_errors": "Against 10 measured levels of dangling bonds at Si and SiC under SiO₂, HSE06 was 0.58 eV off on average (28% of the gap). That failed our check, as it did no better between like cases than predicting no change. On Si its +1/0 levels were on average 0.31 eV too low (28%), and its 0/−1 levels 0.13 eV too high (12%). On SiC those of a C adatom over a second-layer C, which may not be the measured centre, were 2.01 eV too high (62%). On the hollow site, which was tried afterwards, its +1/0 level was 0.43 eV too low (13%), and its 0/−1 level 0.92 eV too high (28%). Against 46 measured levels of main-group defects in bulk crystals, placed in the middle of such stacks' channels, HSE06 gave a value for 43, and was 0.13 eV off on average (7% of the gap). That missed our marks, but beat predicting no change between like cases. Against 24 measured levels of transition metals placed likewise, HSE06 was 0.18 eV off on average (13% of the gap). That passed our check. Against 9 measured levels in insulators, which are less surely assigned, HSE06 gave a value for 7, and was 0.54 eV off on average (8% of the insulator's calculated gap), mostly too low. That missed our marks, but beat predicting no change between like cases. Against 36 measured valence offsets at insulators, HSE06 was 0.73 eV off on average (36% of their size), mostly too low. That missed our marks, but beat predicting no change between like cases. HSE06's isotropic hyperfine couplings were a median of 22% from 9 measured ones. That missed our marks, but beat predicting no change between like cases. This stack's HSE06 barrier for holes from 4H-SiC into amorphous Al₂O₃, at its (0001) face, is 0.25 eV (14%) under one laboratory's measurement. This stack's HSE06 barrier for electrons from 4H-SiC into amorphous Al₂O₃, at its (0001) face, is 0.89 eV (57%) under one laboratory's measurement. A 4×4 k-mesh moved r²SCAN's formation energies of seven defects by up to 0.03 eV (about 1%) in a stack on Si that is 12 Å wide, and a Si vacancy's by 0.18 eV (about 5%) in one of 11 Å. The search for forms had one round unless the method says two, and it can miss a lower one, above all in a glass. After one round, a harder search put some charge over 0.1 eV lower in r²SCAN in 18 of 70 random defects, by 0.55 eV on average (19% of those formation energies) and up to 1.3. After two, a third round did so in 8 of 50 others, by 0.47 eV on average (23% of those formation energies) and up to 1.0. A state with fewer than two unpaired electrons had our DFT code's light search for lower electronic states, and its standard one lowered none of 180 such states. In 139 defects, VASP's r²SCAN levels on the same structures differed by 0.02 eV on average (0.8% of the first layer's HSE06 gap).", "notes": ["In HSE06's charge +2, +1 and 0 a neighbouring C has moved into the vacant site and left its own, which makes another defect. So a level between such a charge and another joins two different defects.", "In charge +2 and +1 the atoms ended in different forms in HSE06 and r²SCAN, so part of their difference is one of structure.", "At a level outside the gap of 4H-SiC, one of the two charges would in time give its carrier to those bands. It stays at the defect here, since this thin cell's gap is wider or its own atoms hold it."], "conventions": "Edges, levels and orbitals count from each functional's own valence edge of 4H-SiC, where that layer comes nearest to the defect. A formation energy has the Fermi level there, and exchanges atoms with Si. A solid element has its r²SCAN structure, a dense k-mesh, and no spin unless it's Cr, Mn, Fe, Co or Ni. Atoms keep their numbers in the clean stack. The near atoms' places count from the defect's centre, with z across the layers. Each is at its periodic image nearest that, so a bond may cross the cell's edge. An IAO charge is an atom's charge in our DFT code's intrinsic atomic orbitals. A distortion includes any shift of whole layers against each other, which so small a cell can exaggerate.", "the_site_in_the_clean_stack_in_HSE06": {"atoms": [{"atom": "Si81", "bonds_angstrom": ["C 1.878", "C 1.884", "C 1.885", "C 1.887"], "bond_angles_degrees": [108.7, 109.3, 109.4, 109.7, 109.8, 109.9], "iao_charge": 1.07}], "distances_between_its_neighbours_angstrom": [3.06, 3.07, 3.07, 3.08, 3.08, 3.09]}, "band_edges_eV": {"HSE06": {"4H-SiC": {"valence": 0.0, "conduction": 3.13}, "amorphous Al₂O₃": {"valence": -1.49, "conduction": 3.94}}, "HISS": {"4H-SiC": {"valence": 0.0, "conduction": 3.67}, "amorphous Al₂O₃": {"valence": -1.81, "conduction": 4.69}}, "TASK": {"4H-SiC": {"valence": 0.0, "conduction": 2.96}, "amorphous Al₂O₃": {"valence": -1.26, "conduction": 4.86}}, "r²SCAN": {"4H-SiC": {"valence": 0.0, "conduction": 2.6}, "amorphous Al₂O₃": {"valence": -1.1, "conduction": 3.28}}, "G₀W₀ from HSE06, in the bulk crystal, on HSE06's scale, with no like correction to the defect's levels": {"known_error": "G₀W₀'s edges aren't shown to be better than the hybrids'. It has no vertex terms or vibrations, its gap of Si is 1.41 eV, or 26% over the 1.12 measured at room temperature, and a start from r²SCAN made seven crystals' gaps 6 to 15% narrower.", "4H-SiC": {"valence": -0.68, "conduction": 3.01}}}, "lowest held charges as the Fermi level rises through the gap of 4H-SiC": {"HSE06": ["+2", "+1", "0", "−1", "−2", "−3"], "HISS": ["+2", "+1", "−1", "−2", "−3", "−4"], "TASK": ["+2", "+1", "−1", "−2", "−3", "−4"], "r²SCAN": ["+2", "+1", "−1", "−2", "−3"]}, "charge_transition_levels": [{"charges": "+2/+1", "eV": {"HSE06": 1.36, "HISS": 1.56, "TASK": 1.08, "r²SCAN": 0.97}, "against 4H-SiC": {"in the gap": ["HSE06", "HISS", "TASK", "r²SCAN"]}, "in_HSE06": {"both_charges_can_be_the_lowest": true, "mass_weighted_distortion_angstrom_root_u": 0.9, "from the edges of 4H-SiC, eV": {"over_valence": 1.36, "under_conduction": 1.77}, "from the edges of amorphous Al₂O₃, eV": {"over_valence": 2.86, "under_conduction": 2.58}, "at the fixed atoms of charge +2": {"vertical_level_eV": 1.74, "relaxation_energy_eV": 0.38}, "at the fixed atoms of charge +1": {"vertical_level_eV": 0.98, "relaxation_energy_eV": 0.39}, "eV in a cell of twice the area": 1.39}}, {"charges": "+1/0", "eV": {"HSE06": 2.05, "HISS": 2.41, "TASK": 1.82, "r²SCAN": 1.63}, "against 4H-SiC": {"in the gap": ["HSE06", "HISS", "TASK", "r²SCAN"]}, "in_HSE06": {"both_charges_can_be_the_lowest": true, "mass_weighted_distortion_angstrom_root_u": 1.6, "from the edges of 4H-SiC, eV": {"over_valence": 2.05, "under_conduction": 1.08}, "from the edges of amorphous Al₂O₃, eV": {"over_valence": 3.55, "under_conduction": 1.89}, "at the fixed atoms of charge +1": {"vertical_level_eV": 2.51, "relaxation_energy_eV": 0.46}, "at the fixed atoms of charge 0": {"vertical_level_eV": 1.54, "relaxation_energy_eV": 0.51}, "eV in a cell of twice the area": 2.01}}, {"charges": "+1/−1", "eV": {"HSE06": 2.07, "HISS": 2.2, "TASK": 1.42, "r²SCAN": 1.43}, "against 4H-SiC": {"in the gap": ["HSE06", "HISS", "TASK", "r²SCAN"]}}, {"charges": "0/−1", "eV": {"HSE06": 2.08, "HISS": 1.99, "TASK": 1.02, "r²SCAN": 1.22}, "against 4H-SiC": {"in the gap": ["HSE06", "HISS", "TASK", "r²SCAN"]}, "in_HSE06": {"both_charges_can_be_the_lowest": true, "mass_weighted_distortion_angstrom_root_u": 9.3, "note": "The two charges differ in their bonds, so the distortion and any relaxation energy include that rebonding, which may have a barrier.", "from the edges of 4H-SiC, eV": {"over_valence": 2.08, "under_conduction": 1.05}, "from the edges of amorphous Al₂O₃, eV": {"over_valence": 3.58, "under_conduction": 1.86}, "at the fixed atoms of charge 0": {"vertical_level_eV": 2.96, "relaxation_energy_eV": 0.88}, "at the fixed atoms of charge −1": {"vertical_level_eV": 1.05, "relaxation_energy_eV": 1.03}, "eV in a cell of twice the area": 2.13}}, {"charges": "−1/−2", "eV": {"HSE06": 2.42, "HISS": 2.83, "TASK": 2.0, "r²SCAN": 2.03}, "against 4H-SiC": {"in the gap": ["HSE06", "HISS", "TASK", "r²SCAN"]}, "in_HSE06": {"both_charges_can_be_the_lowest": true, "mass_weighted_distortion_angstrom_root_u": 0.9, "from the edges of 4H-SiC, eV": {"over_valence": 2.42, "under_conduction": 0.72}, "from the edges of amorphous Al₂O₃, eV": {"over_valence": 3.91, "under_conduction": 1.53}, "at the fixed atoms of charge −1": {"vertical_level_eV": 2.77, "relaxation_energy_eV": 0.35}, "at the fixed atoms of charge −2": {"vertical_level_eV": 2.05, "relaxation_energy_eV": 0.37}, "eV in a cell of twice the area": 2.45}}, {"charges": "−2/−3", "eV": {"HSE06": 2.7, "HISS": 3.14, "TASK": 2.34, "r²SCAN": 2.34}, "against 4H-SiC": {"in the gap": ["HSE06", "HISS", "TASK", "r²SCAN"]}, "in_HSE06": {"both_charges_can_be_the_lowest": true, "mass_weighted_distortion_angstrom_root_u": 0.8, "from the edges of 4H-SiC, eV": {"over_valence": 2.7, "under_conduction": 0.43}, "from the edges of amorphous Al₂O₃, eV": {"over_valence": 4.2, "under_conduction": 1.24}, "at the fixed atoms of charge −2": {"vertical_level_eV": 3.04, "relaxation_energy_eV": 0.34}, "at the fixed atoms of charge −3": {"vertical_level_eV": 2.37, "relaxation_energy_eV": 0.33}, "eV in a cell of twice the area": 2.72}}, {"charges": "−3/−4", "eV": {"HSE06": 3.17, "HISS": 3.64, "TASK": 2.84, "r²SCAN": 2.82}, "against 4H-SiC": {"over the conduction edge": ["HSE06", "r²SCAN"], "in the gap": ["HISS", "TASK"]}, "in_HSE06": {"both_charges_can_be_the_lowest": true, "mass_weighted_distortion_angstrom_root_u": 0.9, "from the edges of 4H-SiC, eV": {"over_valence": 3.17, "under_conduction": -0.04}, "from the edges of amorphous Al₂O₃, eV": {"over_valence": 4.67, "under_conduction": 0.77}, "at the fixed atoms of charge −3": {"vertical_level_eV": 3.58, "relaxation_energy_eV": 0.41}, "at the fixed atoms of charge −4": {"vertical_level_eV": 2.78, "relaxation_energy_eV": 0.39}, "eV in a cell of twice the area": 3.13}}], "U = E(q+1) + E(q−1) − 2E(q), in eV, by q": {"+1": {"HSE06": 0.69, "HISS": 0.85, "TASK": 0.74, "r²SCAN": 0.66}, "0": {"HSE06": 0.03, "HISS": -0.42, "TASK": -0.8, "r²SCAN": -0.41}, "−1": {"HSE06": 0.33, "HISS": 0.84, "TASK": 0.98, "r²SCAN": 0.81}, "−2": {"HSE06": 0.29, "HISS": 0.31, "TASK": 0.34, "r²SCAN": 0.31}, "−3": {"HSE06": 0.47, "HISS": 0.5, "TASK": 0.5, "r²SCAN": 0.48}}, "charge_states": [{"charge": "+2", "formation_energy_eV": {"HSE06": 4.03, "HISS": 4.09, "r²SCAN": 4.76}, "in_HSE06": {"net_spin_moment_mu_B": 0, "atoms": [{"atom": "C70", "bonds_angstrom": {"C67": 1.517, "Si55": 1.954, "Si77": 1.972, "Si84": 1.975}, "bond_angles_degrees": [101.6, 102.2, 103.4, 104.2, 121.1, 121.7], "iao_charge": -0.72, "iao_charge_in_the_clean_stack": -1.07}, {"atom": "C74", "bonds_angstrom": {"C67": 1.521, "Si90": 1.971, "Si87": 1.971, "Si59": 1.982}, "bond_angles_degrees": [100.7, 102.2, 103.9, 104.0, 121.0, 122.3], "iao_charge": -0.72, "iao_charge_in_the_clean_stack": -1.06}, {"atom": "C96", "bonds_angstrom": {"C67": 1.51, "Si114": 1.953, "Si110": 1.961, "Si117": 1.991}, "bond_angles_degrees": [102.2, 102.4, 103.1, 103.7, 121.2, 121.5], "iao_charge": -0.72, "iao_charge_in_the_clean_stack": -1.06}, {"atom": "C67", "bonds_angstrom": {"C96": 1.51, "C70": 1.517, "C74": 1.521}, "bond_angles_degrees": [119.1, 119.2, 119.9], "iao_charge": 0.17, "iao_charge_in_the_clean_stack": -1.06}, {"atom": "Si52", "bonds_angstrom": {"C40": 1.847, "C37": 1.85, "C36": 1.862}, "bond_angles_degrees": [111.9, 112.0, 114.1], "iao_charge": 0.91, "iao_charge_in_the_clean_stack": 1.04}, {"atom": "Si82", "bonds_angstrom": {"C68": 1.853, "C97": 1.864, "C64": 1.87}, "bond_angles_degrees": [107.6, 111.2, 112.7], "iao_charge": 0.85, "iao_charge_in_the_clean_stack": 1.07}, {"atom": "Si85", "bonds_angstrom": {"C72": 1.852, "C100": 1.864, "C71": 1.878}, "bond_angles_degrees": [108.5, 111.4, 112.2], "iao_charge": 0.85, "iao_charge_in_the_clean_stack": 1.06}], "distances_across_the_defect_angstrom": {"C96–C67": 1.51, "C70–C67": 1.52, "C74–C67": 1.52, "C70–C96": 2.61, "C70–C74": 2.62, "C74–C96": 2.62}, "new_bonds_angstrom": {"C67–C70": 1.52, "C67–C74": 1.52, "C67–C96": 1.51}, "broken_bonds_angstrom": {"Si52–C67": 3.63, "C67–Si82": 3.54, "C67–Si85": 3.54}, "largest_move_of_a_host_atom_angstrom": {"within 5 Å": 2.37, "beyond": 0.1}, "localised_orbitals": [{"eV": 1.68, "spin": "both", "filling": 0.0, "share_on_the_near_atoms": 0.76, "largest_shares": {"C67": 0.32, "C96": 0.06, "C74": 0.06, "C70": 0.06}}, {"eV": 2.12, "spin": "both", "filling": 0.0, "share_on_the_near_atoms": 0.56, "largest_shares": {"Si52": 0.23, "Si82": 0.1, "Si85": 0.09, "C36": 0.04}}, {"eV": 2.51, "spin": "both", "filling": 0.0, "share_on_the_near_atoms": 0.52, "largest_shares": {"Si85": 0.2, "Si82": 0.2, "C71": 0.05, "C64": 0.05}}], "included_correction_for_periodic_images_eV": 0.39, "near_atoms_angstrom": {"C67": [-0.12, -0.43, 0.17], "C74": [1.07, -1.1, -0.51], "C70": [-1.47, -0.47, -0.5], "C96": [-0.03, -0.07, 1.64], "Si55": [-1.64, -0.47, -2.44], "Si90": [2.92, -0.7, 0.04], "Si114": [1.67, 0.46, 2.46], "Si110": [-1.29, 1.2, 2.44], "Si59": [1.23, -1.19, -2.49], "Si77": [-2.93, 0.74, 0.05], "Si87": [0.81, -2.97, 0.04], "Si84": [-2.13, -2.25, 0.04], "Si85": [2.13, 2.29, 0.0], "Si82": [-0.82, 3.03, 0.0], "Si117": [-0.45, -1.79, 2.54], "C36": [0.02, 0.05, -3.14], "Si52": [0.45, 1.79, -2.64], "C100": [2.08, 2.2, 1.86], "C64": [-2.5, 2.46, -0.6], "C71": [3.36, 1.02, -0.62], "C97": [-0.82, 2.94, 1.86], "C37": [-0.85, 3.0, -3.15], "C40": [2.16, 2.26, -3.18], "C72": [2.55, 3.99, -0.61], "C68": [-0.42, 4.72, -0.64]}}, "change of HSE06's formation energy in a cell of twice the area, eV": -0.08, "higher_forms_without_the_electronic_search": {"r²SCAN": [{"eV_higher": 0.17, "net_spin_moment_mu_B": 0, "new_bonds_angstrom": {"C67–C70": 1.53, "C70–C74": 1.53, "C70–C96": 1.52}, "broken_bonds_angstrom": {"Si55–C70": 3.51, "C70–Si77": 3.52, "C70–Si84": 3.55}}]}}, {"charge": "+1", "formation_energy_eV": {"HSE06": 5.39, "HISS": 5.65, "r²SCAN": 5.74}, "in_HSE06": {"net_spin_moment_mu_B": 1, "atoms": [{"atom": "C70", "bonds_angstrom": {"C67": 1.565, "Si84": 1.915, "Si55": 1.925, "Si77": 1.936}, "bond_angles_degrees": [102.1, 102.6, 105.2, 105.9, 119.4, 120.1], "iao_charge": -0.75, "iao_charge_in_the_clean_stack": -1.07}, {"atom": "C74", "bonds_angstrom": {"C67": 1.573, "Si87": 1.912, "Si90": 1.935, "Si59": 1.948}, "bond_angles_degrees": [101.1, 102.6, 105.5, 105.9, 119.4, 120.7], "iao_charge": -0.75, "iao_charge_in_the_clean_stack": -1.06}, {"atom": "C96", "bonds_angstrom": {"C67": 1.557, "Si114": 1.919, "Si117": 1.922, "Si110": 1.925}, "bond_angles_degrees": [102.7, 103.4, 105.1, 105.8, 119.0, 119.3], "iao_charge": -0.75, "iao_charge_in_the_clean_stack": -1.06}, {"atom": "C67", "bonds_angstrom": {"C96": 1.557, "C70": 1.565, "C74": 1.573}, "bond_angles_degrees": [118.5, 118.7, 119.4], "iao_charge": -0.04, "iao_charge_in_the_clean_stack": -1.06}, {"atom": "Si52", "bonds_angstrom": {"C40": 1.857, "C37": 1.862, "C36": 1.872}, "bond_angles_degrees": [110.9, 111.0, 113.0], "iao_charge": 0.87, "iao_charge_in_the_clean_stack": 1.04}, {"atom": "Si82", "bonds_angstrom": {"C68": 1.853, "C97": 1.865, "C64": 1.867}, "bond_angles_degrees": [107.6, 111.3, 112.4], "iao_charge": 0.88, "iao_charge_in_the_clean_stack": 1.07}, {"atom": "Si85", "bonds_angstrom": {"C72": 1.852, "C100": 1.868, "C71": 1.876}, "bond_angles_degrees": [108.3, 111.3, 111.6], "iao_charge": 0.86, "iao_charge_in_the_clean_stack": 1.06}], "distances_across_the_defect_angstrom": {"C96–C67": 1.56, "C70–C67": 1.56, "C74–C67": 1.57, "C70–C96": 2.69, "C70–C74": 2.7, "C74–C96": 2.7}, "new_bonds_angstrom": {"C67–C70": 1.56, "C67–C74": 1.57, "C67–C96": 1.56}, "broken_bonds_angstrom": {"Si52–C67": 3.6, "C67–Si82": 3.52, "C67–Si85": 3.51}, "largest_move_of_a_host_atom_angstrom": {"within 5 Å": 2.35, "beyond": 0.09}, "hirshfeld_spins": {"C67": 0.47}, "hyperfine_couplings_MHz": [{"atom": "C67", "isotope": "C-13", "isotropic": 119.4, "principal_values": [56.1, 56.2, 245.8]}, {"atom": "Si117", "isotope": "Si-29", "isotropic": -71.1, "principal_values": [-81.6, -66.4, -65.3]}, {"atom": "Si84", "isotope": "Si-29", "isotropic": -71.7, "principal_values": [-81.4, -67.3, -66.2]}, {"atom": "C96", "isotope": "C-13", "isotropic": -22.5, "principal_values": [-25.6, -23.5, -18.2]}], "localised_orbitals": [{"eV": 1.07, "spin": "up", "filling": 1.0, "share_on_the_near_atoms": 0.78, "largest_shares": {"C67": 0.36, "C96": 0.07, "C74": 0.06, "C70": 0.06}}, {"eV": 2.41, "spin": "down", "filling": 0.0, "share_on_the_near_atoms": 0.54, "largest_shares": {"Si52": 0.24, "Si82": 0.1, "Si85": 0.08}}, {"eV": 2.42, "spin": "up", "filling": 0.0, "share_on_the_near_atoms": 0.54, "largest_shares": {"Si52": 0.24, "Si82": 0.11, "Si85": 0.1, "C36": 0.04}}, {"eV": 2.83, "spin": "down", "filling": 0.0, "share_on_the_near_atoms": 0.52, "largest_shares": {"Si85": 0.21, "Si82": 0.18, "C64": 0.04, "C71": 0.04}}], "included_correction_for_periodic_images_eV": 0.1, "near_atoms_angstrom": {"C67": [-0.11, -0.42, 0.18], "C74": [1.1, -1.14, -0.52], "C70": [-1.52, -0.49, -0.5], "C96": [-0.03, -0.09, 1.7], "Si55": [-1.64, -0.46, -2.42], "Si90": [2.9, -0.7, 0.03], "Si114": [1.64, 0.45, 2.46], "Si110": [-1.27, 1.19, 2.44], "Si59": [1.24, -1.19, -2.46], "Si77": [-2.93, 0.73, 0.03], "Si87": [0.82, -2.95, 0.03], "Si84": [-2.13, -2.23, 0.03], "Si85": [2.13, 2.28, -0.01], "Si117": [-0.45, -1.77, 2.54], "Si82": [-0.82, 3.02, -0.01], "C36": [0.02, 0.05, -3.13], "Si52": [0.45, 1.79, -2.6], "C100": [2.08, 2.2, 1.85], "C64": [-2.5, 2.46, -0.6], "C97": [-0.82, 2.94, 1.85], "C71": [3.37, 1.02, -0.63], "C37": [-0.85, 3.0, -3.15], "C40": [2.16, 2.26, -3.18], "C72": [2.55, 3.98, -0.61], "C68": [-0.42, 4.72, -0.64]}}, "change of HSE06's formation energy in a cell of twice the area, eV": -0.05, "higher_forms_without_the_electronic_search": {"HSE06": [{"eV_higher": 0.03, "net_spin_moment_mu_B": 1, "new_bonds_angstrom": {"Si59–C96": 1.94, "C67–C74": 1.57, "C70–C74": 1.57, "C74–C96": 1.57, "Si87–C96": 1.94, "Si90–C96": 1.94}, "broken_bonds_angstrom": {"Si59–C74": 2.81, "C74–Si87": 3.02, "C74–Si90": 3.0, "C96–Si110": 4.63, "C96–Si114": 3.62, "C96–Si117": 3.67}}], "r²SCAN": [{"eV_higher": 0.03, "net_spin_moment_mu_B": 1, "new_bonds_angstrom": {"C67–C74": 1.58, "C70–C74": 1.57, "C74–C96": 1.57}, "broken_bonds_angstrom": {"Si59–C74": 3.57, "C74–Si87": 3.51, "C74–Si90": 3.51}}, {"eV_higher": 0.18, "net_spin_moment_mu_B": 1, "new_bonds_angstrom": {"C67–C70": 1.58, "C70–C74": 1.58, "C70–C96": 1.57}, "broken_bonds_angstrom": {"Si55–C70": 3.47, "C70–Si77": 3.5, "C70–Si84": 3.51}}]}}, {"charge": "0", "formation_energy_eV": {"HSE06": 7.44, "HISS": 8.06, "r²SCAN": 7.37}, "in_HSE06": {"net_spin_moment_mu_B": 2, "atoms": [{"atom": "C70", "bonds_angstrom": {"C67": 1.564, "Si84": 1.912, "Si55": 1.932, "Si77": 1.938}, "bond_angles_degrees": [102.5, 103.0, 105.7, 106.0, 119.1, 119.2], "iao_charge": -0.75, "iao_charge_in_the_clean_stack": -1.07}, {"atom": "C74", "bonds_angstrom": {"C67": 1.572, "Si87": 1.909, "Si90": 1.935, "Si59": 1.956}, "bond_angles_degrees": [101.7, 102.8, 105.9, 105.9, 118.6, 120.6], "iao_charge": -0.75, "iao_charge_in_the_clean_stack": -1.06}, {"atom": "C96", "bonds_angstrom": {"C67": 1.566, "Si117": 1.923, "Si114": 1.926, "Si110": 1.931}, "bond_angles_degrees": [102.4, 103.2, 105.1, 105.8, 119.3, 119.6], "iao_charge": -0.75, "iao_charge_in_the_clean_stack": -1.06}, {"atom": "C67", "bonds_angstrom": {"C70": 1.564, "C96": 1.566, "C74": 1.572}, "bond_angles_degrees": [118.0, 118.8, 119.4], "iao_charge": -0.04, "iao_charge_in_the_clean_stack": -1.06}, {"atom": "Si52", "bonds_angstrom": {"C40": 1.88, "C36": 1.883, "C37": 1.884}, "bond_angles_degrees": [111.0, 111.2, 111.4], "iao_charge": 0.68, "iao_charge_in_the_clean_stack": 1.04}, {"atom": "Si82", "bonds_angstrom": {"C68": 1.878, "C97": 1.883, "C64": 1.939}, "bond_angles_degrees": [103.8, 105.0, 112.0], "iao_charge": 0.79, "iao_charge_in_the_clean_stack": 1.07}, {"atom": "Si85", "bonds_angstrom": {"C72": 1.876, "C100": 1.887, "C71": 1.95}, "bond_angles_degrees": [104.3, 104.7, 111.1], "iao_charge": 0.78, "iao_charge_in_the_clean_stack": 1.06}], "distances_across_the_defect_angstrom": {"C70–C67": 1.56, "C96–C67": 1.57, "C74–C67": 1.57, "C70–C74": 2.69, "C70–C96": 2.7, "C74–C96": 2.71}, "new_bonds_angstrom": {"C67–C70": 1.56, "C67–C74": 1.57, "C67–C96": 1.57}, "broken_bonds_angstrom": {"Si52–C67": 3.58, "C67–Si82": 3.43, "C67–Si85": 3.43}, "largest_move_of_a_host_atom_angstrom": {"within 5 Å": 2.34, "beyond": 0.06}, "hirshfeld_spins": {"C67": 0.48, "Si52": 0.35, "Si82": 0.11, "Si85": 0.11}, "hyperfine_couplings_MHz": [{"atom": "Si52", "isotope": "Si-29", "isotropic": -197.6, "principal_values": [-251.1, -170.9, -170.9]}, {"atom": "C67", "isotope": "C-13", "isotropic": 62.5, "principal_values": [30.4, 30.6, 126.5]}, {"atom": "Si82", "isotope": "Si-29", "isotropic": -34.7, "principal_values": [-45.8, -30.0, -28.4]}, {"atom": "Si85", "isotope": "Si-29", "isotropic": -20.5, "principal_values": [-29.7, -16.8, -14.9]}], "localised_orbitals": [{"eV": 1.35, "spin": "up", "filling": 1.0, "share_on_the_near_atoms": 0.78, "largest_shares": {"C67": 0.36, "C74": 0.07, "C96": 0.06, "C70": 0.06}}, {"eV": 1.66, "spin": "up", "filling": 1.0, "share_on_the_near_atoms": 0.59, "largest_shares": {"Si52": 0.28, "Si82": 0.11, "Si85": 0.1, "C36": 0.04}}, {"eV": 2.94, "spin": "down", "filling": 0.0, "share_on_the_near_atoms": 0.5, "largest_shares": {"Si52": 0.25, "Si82": 0.08, "Si85": 0.07}}, {"eV": 3.33, "spin": "down", "filling": 0.0, "share_on_the_near_atoms": 0.69, "largest_shares": {"C67": 0.28}}], "included_correction_for_periodic_images_eV": 0.0, "near_atoms_angstrom": {"C67": [-0.11, -0.41, 0.17], "C74": [1.09, -1.14, -0.53], "C70": [-1.52, -0.5, -0.51], "C96": [-0.03, -0.07, 1.7], "Si90": [2.89, -0.69, 0.02], "Si55": [-1.64, -0.47, -2.44], "Si114": [1.65, 0.47, 2.46], "Si77": [-2.91, 0.74, 0.03], "Si110": [-1.26, 1.21, 2.45], "Si59": [1.23, -1.19, -2.48], "Si85": [1.97, 2.31, 0.03], "Si82": [-0.67, 2.98, 0.03], "Si87": [0.82, -2.95, 0.03], "Si84": [-2.13, -2.23, 0.03], "Si117": [-0.44, -1.75, 2.53], "Si52": [0.45, 1.76, -2.63], "C36": [0.01, 0.02, -3.2], "C64": [-2.43, 2.46, -0.59], "C71": [3.31, 1.04, -0.61], "C100": [2.1, 2.22, 1.91], "C97": [-0.83, 2.96, 1.91], "C37": [-0.85, 3.0, -3.19], "C40": [2.16, 2.25, -3.22], "C72": [2.55, 3.98, -0.61], "C68": [-0.41, 4.71, -0.64]}}, "change of HSE06's formation energy in a cell of twice the area, eV": -0.1, "higher_forms_without_the_electronic_search": {"HSE06": [{"eV_higher": 0.14, "net_spin_moment_mu_B": 2, "new_bonds_angstrom": {"Si59–C96": 1.94, "C67–C74": 1.57, "C70–C74": 1.57, "C74–C96": 1.57, "Si87–C96": 1.94, "Si90–C96": 1.94}, "broken_bonds_angstrom": {"Si59–C74": 2.8, "C74–Si87": 3.02, "C74–Si90": 2.99, "C96–Si110": 4.48, "C96–Si114": 3.61, "C96–Si117": 3.69}}], "r²SCAN": [{"eV_higher": 0.1, "net_spin_moment_mu_B": 2, "new_bonds_angstrom": {"C67–C74": 1.58, "C70–C74": 1.57, "C74–C96": 1.58}, "broken_bonds_angstrom": {"Si59–C74": 3.56, "C74–Si87": 3.42, "C74–Si90": 3.44}}, {"eV_higher": 0.21, "net_spin_moment_mu_B": 2, "new_bonds_angstrom": {"C67–C70": 1.58, "C70–C74": 1.58, "C70–C96": 1.58}, "broken_bonds_angstrom": {"Si55–C70": 3.46, "C70–Si77": 3.4, "C70–Si84": 3.43}}, {"eV_higher": 0.39, "net_spin_moment_mu_B": 2}, {"eV_higher": 0.43, "net_spin_moment_mu_B": 0, "new_bonds_angstrom": {"C67–C70": 1.56, "C67–C74": 1.59, "C67–C96": 1.55}, "broken_bonds_angstrom": {"Si52–C67": 3.6, "C67–Si82": 3.45, "C67–Si85": 3.39}}, {"eV_higher": 0.61, "net_spin_moment_mu_B": 0, "new_bonds_angstrom": {"C67–C96": 1.63, "C70–C96": 1.56, "C74–C96": 1.56}, "broken_bonds_angstrom": {"C96–Si110": 3.36, "C96–Si114": 3.35, "C96–Si117": 3.33}}, {"eV_higher": 0.67, "net_spin_moment_mu_B": 4}, {"eV_higher": 1.44, "net_spin_moment_mu_B": 0}]}}, {"charge": "−1", "formation_energy_eV": {"HSE06": 9.53, "HISS": 10.04, "r²SCAN": 8.59}, "in_HSE06": {"net_spin_moment_mu_B": 3, "atoms": [{"atom": "C70", "bonds_angstrom": {"Si77": 1.832, "Si84": 1.833, "Si55": 1.834}, "bond_angles_degrees": [113.3, 113.7, 114.0], "iao_charge": -0.93, "iao_charge_in_the_clean_stack": -1.07}, {"atom": "C74", "bonds_angstrom": {"Si87": 1.834, "Si90": 1.836, "Si59": 1.843}, "bond_angles_degrees": [114.3, 114.4, 114.8], "iao_charge": -0.91, "iao_charge_in_the_clean_stack": -1.06}, {"atom": "C96", "bonds_angstrom": {"Si114": 1.83, "Si110": 1.833, "Si117": 1.838}, "bond_angles_degrees": [113.1, 113.4, 114.5], "iao_charge": -0.92, "iao_charge_in_the_clean_stack": -1.06}, {"atom": "C67", "bonds_angstrom": {"Si85": 1.835, "Si82": 1.836, "Si52": 1.847}, "bond_angles_degrees": [113.0, 114.8, 115.4], "iao_charge": -0.91, "iao_charge_in_the_clean_stack": -1.06}], "distances_across_the_defect_angstrom": {"C70–C96": 3.29, "C70–C67": 3.32, "C70–C74": 3.34, "C74–C96": 3.36, "C74–C67": 3.37, "C96–C67": 3.38}, "largest_move_of_a_host_atom_angstrom": {"within 5 Å": 0.18, "beyond": 0.03}, "hirshfeld_spins": {"C67": 0.49, "C74": 0.49, "C96": 0.48, "C70": 0.47}, "hyperfine_couplings_MHz": [{"atom": "C96", "isotope": "C-13", "isotropic": 50.0, "principal_values": [32.6, 32.7, 84.7]}, {"atom": "C70", "isotope": "C-13", "isotropic": 46.6, "principal_values": [29.7, 29.8, 80.2]}, {"atom": "C67", "isotope": "C-13", "isotropic": 42.7, "principal_values": [24.6, 24.8, 78.6]}, {"atom": "C74", "isotope": "C-13", "isotropic": 42.2, "principal_values": [24.2, 24.4, 78.0]}], "localised_orbitals": [{"eV": 0.35, "spin": "up", "filling": 1.0, "share_on_the_near_atoms": 0.63, "largest_shares": {"C67": 0.27, "C96": 0.09, "C70": 0.09, "C74": 0.05}}, {"eV": 0.41, "spin": "up", "filling": 1.0, "share_on_the_near_atoms": 0.65, "largest_shares": {"C96": 0.31, "C70": 0.15, "C74": 0.07}}, {"eV": 0.55, "spin": "up", "filling": 1.0, "share_on_the_near_atoms": 0.61, "largest_shares": {"C74": 0.21, "C70": 0.15, "C67": 0.1, "C75": 0.04}}, {"eV": 0.82, "spin": "down", "filling": 1.0, "share_on_the_near_atoms": 0.71, "largest_shares": {"C70": 0.16, "C96": 0.15, "C74": 0.13, "C67": 0.13}}, {"eV": 2.66, "spin": "down", "filling": 0.0, "share_on_the_near_atoms": 0.76, "largest_shares": {"C67": 0.24, "C70": 0.22, "C96": 0.07, "C74": 0.05}}, {"eV": 2.74, "spin": "down", "filling": 0.0, "share_on_the_near_atoms": 0.74, "largest_shares": {"C96": 0.34, "C74": 0.15, "C70": 0.08}}, {"eV": 2.81, "spin": "down", "filling": 0.0, "share_on_the_near_atoms": 0.75, "largest_shares": {"C74": 0.24, "C67": 0.19, "C70": 0.13}}], "included_correction_for_periodic_images_eV": 0.11, "near_atoms_angstrom": {"C70": [-1.84, -0.52, -0.65], "C96": [-0.02, -0.01, 2.05], "C74": [1.4, -1.35, -0.7], "C67": [0.46, 1.89, -0.71], "Si55": [-1.68, -0.48, -2.48], "Si85": [2.11, 2.2, 0.01], "Si84": [-2.12, -2.2, 0.01], "Si114": [1.68, 0.49, 2.51], "Si90": [2.97, -0.72, 0.01], "Si87": [0.83, -2.95, 0.01], "Si110": [-1.28, 1.24, 2.5], "Si77": [-2.98, 0.75, 0.02], "Si82": [-0.85, 2.96, 0.01], "Si59": [1.28, -1.23, -2.53], "Si52": [0.43, 1.72, -2.55], "Si117": [-0.44, -1.73, 2.54], "C36": [0.01, -0.01, -3.19]}}, "change of HSE06's formation energy in a cell of twice the area, eV": -0.05, "higher_forms_without_the_electronic_search": {"HSE06": [{"eV_higher": 0.18, "net_spin_moment_mu_B": 1}], "r²SCAN": [{"eV_higher": 0.16, "net_spin_moment_mu_B": 1}, {"eV_higher": 1.02, "net_spin_moment_mu_B": 1, "new_bonds_angstrom": {"C67–C70": 1.57, "C67–C74": 1.58, "C67–C96": 1.58, "Si82–Si85": 2.54}, "broken_bonds_angstrom": {"Si52–C67": 3.52, "C67–Si82": 3.45, "C67–Si85": 3.27}}, {"eV_higher": 1.2, "net_spin_moment_mu_B": 1, "new_bonds_angstrom": {"C67–C96": 1.58, "C70–C96": 1.58, "C74–C96": 1.57, "Si110–Si114": 2.53, "Si110–Si117": 2.6}, "broken_bonds_angstrom": {"C96–Si110": 3.18, "C96–Si114": 3.37, "C96–Si117": 3.47}}, {"eV_higher": 1.52, "net_spin_moment_mu_B": 3, "new_bonds_angstrom": {"C67–C96": 1.58, "C70–C96": 1.58, "C74–C96": 1.58}, "broken_bonds_angstrom": {"C96–Si110": 3.34, "C96–Si114": 3.31, "C96–Si117": 3.39}}, {"eV_higher": 1.58, "net_spin_moment_mu_B": 3, "new_bonds_angstrom": {"C67–C74": 1.58, "C70–C74": 1.57, "C74–C96": 1.58}, "broken_bonds_angstrom": {"Si59–C74": 3.45, "C74–Si87": 3.39, "C74–Si90": 3.39}}]}}, {"charge": "−2", "formation_energy_eV": {"HSE06": 11.94, "HISS": 12.87, "r²SCAN": 10.62}, "in_HSE06": {"net_spin_moment_mu_B": 2, "atoms": [{"atom": "C70", "bonds_angstrom": {"Si55": 1.777, "Si77": 1.794, "Si84": 1.794}, "bond_angles_degrees": [113.1, 113.8, 114.3], "iao_charge": -1.15, "iao_charge_in_the_clean_stack": -1.07}, {"atom": "C74", "bonds_angstrom": {"Si87": 1.836, "Si90": 1.837, "Si59": 1.843}, "bond_angles_degrees": [114.8, 115.5, 115.7], "iao_charge": -0.86, "iao_charge_in_the_clean_stack": -1.06}, {"atom": "C96", "bonds_angstrom": {"Si114": 1.783, "Si110": 1.798, "Si117": 1.801}, "bond_angles_degrees": [112.6, 112.7, 112.9], "iao_charge": -1.15, "iao_charge_in_the_clean_stack": -1.06}, {"atom": "C67", "bonds_angstrom": {"Si85": 1.835, "Si82": 1.837, "Si52": 1.847}, "bond_angles_degrees": [113.5, 116.1, 116.2], "iao_charge": -0.86, "iao_charge_in_the_clean_stack": -1.06}], "distances_across_the_defect_angstrom": {"C70–C96": 3.31, "C70–C67": 3.35, "C74–C96": 3.36, "C70–C74": 3.37, "C96–C67": 3.37, "C74–C67": 3.42}, "largest_move_of_a_host_atom_angstrom": {"within 5 Å": 0.21, "beyond": 0.05}, "hirshfeld_spins": {"C67": 0.54, "C74": 0.54, "C70": 0.1, "C96": 0.1}, "hyperfine_couplings_MHz": [{"atom": "C67", "isotope": "C-13", "isotropic": 60.6, "principal_values": [30.5, 31.0, 120.1]}, {"atom": "C74", "isotope": "C-13", "isotropic": 59.9, "principal_values": [29.7, 30.3, 119.6]}, {"atom": "C96", "isotope": "C-13", "isotropic": 22.3, "principal_values": [16.8, 17.3, 32.7]}, {"atom": "C70", "isotope": "C-13", "isotropic": 16.6, "principal_values": [11.0, 11.6, 27.4]}], "localised_orbitals": [{"eV": 0.97, "spin": "down", "filling": 1.0, "share_on_the_near_atoms": 0.69, "largest_shares": {"C96": 0.21, "C70": 0.19, "C74": 0.08, "C67": 0.07}}, {"eV": 1.36, "spin": "up", "filling": 1.0, "share_on_the_near_atoms": 0.72, "largest_shares": {"C96": 0.24, "C70": 0.21, "C74": 0.08, "C67": 0.06}}, {"eV": 1.8, "spin": "up", "filling": 1.0, "share_on_the_near_atoms": 0.74, "largest_shares": {"C70": 0.3, "C96": 0.28}}, {"eV": 2.16, "spin": "down", "filling": 1.0, "share_on_the_near_atoms": 0.75, "largest_shares": {"C70": 0.29, "C96": 0.28}}, {"eV": 2.95, "spin": "down", "filling": 0.0, "share_on_the_near_atoms": 0.74, "largest_shares": {"C67": 0.24, "C74": 0.17, "C96": 0.08, "C70": 0.08}}, {"eV": 3.26, "spin": "down", "filling": 0.0, "share_on_the_near_atoms": 0.75, "largest_shares": {"C74": 0.31, "C67": 0.24}}], "included_correction_for_periodic_images_eV": 0.4, "near_atoms_angstrom": {"C96": [0.01, 0.0, 2.02], "C70": [-1.84, -0.52, -0.68], "C74": [1.42, -1.37, -0.71], "C67": [0.46, 1.92, -0.72], "Si55": [-1.7, -0.49, -2.45], "Si84": [-2.12, -2.16, -0.01], "Si110": [-1.24, 1.21, 2.49], "Si77": [-2.96, 0.71, 0.0], "Si114": [1.65, 0.48, 2.52], "Si85": [2.11, 2.2, 0.03], "Si90": [2.97, -0.72, 0.02], "Si87": [0.82, -2.95, 0.02], "Si117": [-0.42, -1.68, 2.53], "Si82": [-0.87, 2.96, 0.01], "Si59": [1.28, -1.23, -2.54], "Si52": [0.42, 1.72, -2.55], "C36": [0.0, -0.01, -3.19]}}, "change of HSE06's formation energy in a cell of twice the area, eV": -0.02, "higher_forms_without_the_electronic_search": {"r²SCAN": [{"eV_higher": 0.51, "net_spin_moment_mu_B": 0}, {"eV_higher": 1.92, "net_spin_moment_mu_B": 0, "new_bonds_angstrom": {"C67–C70": 1.6, "C67–C74": 1.62, "C67–C96": 1.6, "Si82–Si85": 2.54}, "broken_bonds_angstrom": {"Si52–C67": 3.78, "C67–Si82": 3.71, "C67–Si85": 3.55}}]}}, {"charge": "−3", "formation_energy_eV": {"HSE06": 14.65, "HISS": 16.01, "r²SCAN": 12.96}, "in_HSE06": {"net_spin_moment_mu_B": 1, "atoms": [{"atom": "C70", "bonds_angstrom": {"Si55": 1.772, "Si84": 1.776, "Si77": 1.786}, "bond_angles_degrees": [113.9, 114.3, 114.7], "iao_charge": -1.18, "iao_charge_in_the_clean_stack": -1.07}, {"atom": "C74", "bonds_angstrom": {"Si87": 1.834, "Si90": 1.836, "Si59": 1.841}, "bond_angles_degrees": [115.4, 115.7, 116.0], "iao_charge": -0.84, "iao_charge_in_the_clean_stack": -1.06}, {"atom": "C96", "bonds_angstrom": {"Si114": 1.776, "Si117": 1.781, "Si110": 1.788}, "bond_angles_degrees": [112.6, 114.1, 114.2], "iao_charge": -1.18, "iao_charge_in_the_clean_stack": -1.06}, {"atom": "C67", "bonds_angstrom": {"Si85": 1.777, "Si52": 1.78, "Si82": 1.789}, "bond_angles_degrees": [112.6, 115.7, 116.1], "iao_charge": -1.18, "iao_charge_in_the_clean_stack": -1.06}], "distances_across_the_defect_angstrom": {"C70–C96": 3.34, "C70–C67": 3.37, "C70–C74": 3.39, "C74–C96": 3.39, "C74–C67": 3.41, "C96–C67": 3.41}, "largest_move_of_a_host_atom_angstrom": {"within 5 Å": 0.22, "beyond": 0.06}, "hirshfeld_spins": {"C74": 0.55}, "hyperfine_couplings_MHz": [{"atom": "C74", "isotope": "C-13", "isotropic": 117.1, "principal_values": [56.1, 56.1, 239.2]}, {"atom": "Si59", "isotope": "Si-29", "isotropic": 33.8, "principal_values": [31.9, 33.4, 36.1]}, {"atom": "Si87", "isotope": "Si-29", "isotropic": 33.0, "principal_values": [32.0, 32.3, 34.6]}, {"atom": "Si90", "isotope": "Si-29", "isotropic": 32.7, "principal_values": [31.8, 31.9, 34.4]}], "localised_orbitals": [{"eV": 2.31, "spin": "up", "filling": 1.0, "share_on_the_near_atoms": 0.75, "largest_shares": {"C67": 0.26, "C96": 0.2, "C70": 0.12}}, {"eV": 2.4, "spin": "up", "filling": 1.0, "share_on_the_near_atoms": 0.75, "largest_shares": {"C70": 0.27, "C96": 0.17, "C67": 0.15}}, {"eV": 2.4, "spin": "down", "filling": 1.0, "share_on_the_near_atoms": 0.74, "largest_shares": {"C67": 0.24, "C96": 0.22, "C70": 0.12}}, {"eV": 2.5, "spin": "down", "filling": 1.0, "share_on_the_near_atoms": 0.75, "largest_shares": {"C70": 0.27, "C67": 0.16, "C96": 0.15}}, {"eV": 3.56, "spin": "down", "filling": 0.0, "share_on_the_near_atoms": 0.74, "largest_shares": {"C74": 0.48}}], "included_correction_for_periodic_images_eV": 0.91, "near_atoms_angstrom": {"C96": [-0.01, -0.02, 2.05], "C70": [-1.86, -0.53, -0.68], "C67": [0.47, 1.9, -0.73], "C74": [1.42, -1.37, -0.71], "Si55": [-1.69, -0.49, -2.44], "Si110": [-1.24, 1.2, 2.48], "Si84": [-2.12, -2.16, -0.01], "Si85": [2.07, 2.21, -0.01], "Si77": [-2.94, 0.71, -0.01], "Si114": [1.64, 0.48, 2.51], "Si82": [-0.81, 2.93, -0.02], "Si90": [2.97, -0.7, 0.01], "Si87": [0.82, -2.94, 0.02], "Si117": [-0.43, -1.68, 2.54], "Si52": [0.43, 1.73, -2.5], "Si59": [1.27, -1.22, -2.54], "C36": [0.01, 0.0, -3.2]}}, "change of HSE06's formation energy in a cell of twice the area, eV": 0.01}, {"charge": "−4", "formation_energy_eV": {"HSE06": 17.82, "HISS": 19.65, "r²SCAN": 15.79}, "in_HSE06": {"net_spin_moment_mu_B": 0, "atoms": [{"atom": "C70", "bonds_angstrom": {"Si55": 1.768, "Si84": 1.773, "Si77": 1.773}, "bond_angles_degrees": [114.5, 115.0, 115.2], "iao_charge": -1.19, "iao_charge_in_the_clean_stack": -1.07}, {"atom": "C74", "bonds_angstrom": {"Si59": 1.772, "Si87": 1.776, "Si90": 1.776}, "bond_angles_degrees": [114.9, 115.6, 115.9], "iao_charge": -1.2, "iao_charge_in_the_clean_stack": -1.06}, {"atom": "C96", "bonds_angstrom": {"Si114": 1.772, "Si110": 1.776, "Si117": 1.776}, "bond_angles_degrees": [113.9, 114.1, 115.5], "iao_charge": -1.19, "iao_charge_in_the_clean_stack": -1.06}, {"atom": "C67", "bonds_angstrom": {"Si85": 1.775, "Si52": 1.776, "Si82": 1.777}, "bond_angles_degrees": [113.7, 115.9, 116.6], "iao_charge": -1.19, "iao_charge_in_the_clean_stack": -1.06}], "distances_across_the_defect_angstrom": {"C70–C96": 3.37, "C70–C67": 3.39, "C70–C74": 3.42, "C74–C96": 3.44, "C74–C67": 3.44, "C96–C67": 3.45}, "largest_move_of_a_host_atom_angstrom": {"within 5 Å": 0.23, "beyond": 0.08}, "localised_orbitals": [{"eV": 1.54, "spin": "both", "filling": 1.0, "share_on_the_near_atoms": 0.67, "largest_shares": {"C96": 0.16, "C70": 0.13, "C74": 0.12, "C67": 0.11}}, {"eV": 2.73, "spin": "both", "filling": 1.0, "share_on_the_near_atoms": 0.73, "largest_shares": {"C96": 0.33, "C67": 0.17, "C70": 0.06}}, {"eV": 2.8, "spin": "both", "filling": 1.0, "share_on_the_near_atoms": 0.76, "largest_shares": {"C70": 0.21, "C74": 0.19, "C67": 0.12, "C96": 0.07}}, {"eV": 2.93, "spin": "both", "filling": 1.0, "share_on_the_near_atoms": 0.74, "largest_shares": {"C74": 0.23, "C70": 0.17, "C67": 0.16}}], "included_correction_for_periodic_images_eV": 1.61, "near_atoms_angstrom": {"C70": [-1.88, -0.53, -0.68], "C96": [-0.01, -0.01, 2.08], "C67": [0.47, 1.93, -0.73], "C74": [1.43, -1.38, -0.72], "Si55": [-1.68, -0.48, -2.44], "Si84": [-2.1, -2.15, -0.01], "Si85": [2.07, 2.19, -0.02], "Si114": [1.64, 0.47, 2.49], "Si110": [-1.24, 1.21, 2.48], "Si87": [0.86, -2.9, -0.02], "Si90": [2.94, -0.74, -0.02], "Si77": [-2.95, 0.72, -0.01], "Si82": [-0.81, 2.94, -0.03], "Si59": [1.29, -1.23, -2.49], "Si117": [-0.42, -1.68, 2.53], "Si52": [0.43, 1.72, -2.5], "C36": [0.02, -0.01, -3.2]}}, "change of HSE06's formation energy in a cell of twice the area, eV": -0.04}], "to_add_to_HSE06's_formation_energies_eV": {"with Si from 4H-SiC that is in equilibrium with the element C": -0.55}, "charges_tried_and_not_held": {"r²SCAN": {"+4": "a hole lay in the stack's own filled states, wholly or in part"}}, "agreement_of_the_functionals": {"formation_energies_of_one_sign": "7 of 7"}, "run_times": ["r²SCAN relaxation in our DFT code, 38 runs (284 to 285 atoms): 49 to 576 s each on 16 vCPUs (AMD EPYC, Intel Xeon, Intel Xeon 6975P-C).", "search of the defect's forms with the learned potential PET-MAD, 2 runs (284 atoms): 670 to 897 s each on 16 vCPUs (AMD EPYC).", "r²SCAN single point with a search for lower states in our DFT code, 8 runs (284 to 285 atoms): 80 to 418 s each on 16 vCPUs (AMD EPYC, Intel Xeon).", "r²SCAN rough single points on the proposed forms in our DFT code, 6 runs (284 atoms): 25 to 186 s each on 16 vCPUs (AMD EPYC, Intel Xeon).", "relaxations with a learned potential, and not DFT, 14 runs (284 atoms): 8 to 12 s each on one shared H100.", "HSE06 relaxation in our DFT code, 14 runs (284 to 285 atoms): 221 to 1,419 s each on 16 vCPUs (AMD EPYC, Intel Xeon).", "HSE06 single point with a search for lower states in our DFT code (285 atoms): 33 s on one H200.", "HSE06 single point with a search for lower states in our DFT code, 19 runs (284 atoms): 451 to 6,821 s each on 32 vCPUs (AMD EPYC, Intel Xeon).", "HISS single point with a search for lower states in our DFT code, 7 runs (284 atoms): 421 to 1,862 s each on 32 vCPUs (AMD EPYC, Intel Xeon).", "HISS single point with a search for lower states in our DFT code (285 atoms): 75 s on one H200.", "TASK single point with a search for lower states in our DFT code, 8 runs (284 to 285 atoms): 85 to 852 s each on 16 vCPUs (AMD EPYC, Intel Xeon).", "HSE06 relaxation in our DFT code, 7 runs (569 to 570 atoms): 29 to 74 s each on one H100.", "HSE06 relaxation in our DFT code (569 atoms): 1,676 s on 32 vCPUs (Intel Xeon)."]}